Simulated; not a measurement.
{"formula": "InGa7N8", "space_group": "Cm", "property": "point defect", "of": {"defect": "interstitial Ga"}, "method": {"name": "HSE06 supercell at one k-point, with the atoms held where r²SCAN left them after a search in PBEsol, and corrected for its size", "program": "VASP 6.6.1, with our DFT code for the band gap and the permittivities, and pydefect 0.10.1 for the correction", "known_error": "This sort of defect wasn't checked systematically, but donors' levels deeper than 0.1 eV were 0.3 eV from measured ones on average, and anion vacancies' 0.5 eV."}, "notes": ["Charges from +3 to +1 were calculated, in a supercell of 64 atoms whose images lie 10.0 Å apart. There, at one mean-value k-point, away from Γ, VASP relaxed six defect structures with PBEsol, and then, with r²SCAN, the best at each charge that the defect held. A relaxation stops, often at its first step in the second functional, once it is predicted to gain under 4 meV more in the first or 8 meV in the second, and that gain is counted. One that runs out of steps may have up to 50 meV left. The size correction (after Kumagai and Oba) uses a static permittivity of 10.0 to 11.0 by axis.", "Each charge's spin was chosen in PBEsol, at a k-point that splits degenerate levels, so a higher one may be the true one. Only its likeliest places were calculated, so a lower one may have been missed. Only the nearest neighbours are listed, so longer bonds may be left out.", "The remaining notes are on the crystal's structure and ground state.", "The gap in r²SCAN is typically 20 to 30% too narrow, by our tests."], "caution": "Some of these results are doubtful; see the notes after them.", "structure": {"cell": {"a": 10.509, "b": 6.455, "c": 7.669, "beta": 133.15}, "sites": [["In", "2a", 0, 0, 0], ["Ga", "2a", 0.0865, 0, 0.6668], ["Ga", "2a", 0.501, 0, 0.0054], ["Ga", "2a", 0.578, 0, 0.6665], ["Ga", "4b", 0.2498, 0.2524, 0.5026], ["Ga", "4b", 0.3363, 0.2496, 0.1729], ["N", "2a", 0.2018, 0, 0.0009], ["N", "2a", 0.2747, 0, 0.6686], ["N", "2a", 0.69, 0, 0.0039], ["N", "2a", 0.7544, 0, 0.6489], ["N", "4b", 0.0246, 0.2636, 0.1807], ["N", "4b", 0.4376, 0.2522, 0.5038]], "relaxed_in": "r²SCAN", "starting_structure": "an ordered model of a disordered alloy, made by putting other elements into a structure from the Materials Project or the Crystallography Open Database and relaxing it with the learned potential PET-OMat"}, "values": {"host_band_gap_eV": 2.69, "stable_charges": null, "transition_levels": [{"charges": "+3/+2", "above_valence_band_eV": null, "below_conduction_band_eV": null}, {"charges": "+2/+1", "above_valence_band_eV": null, "below_conduction_band_eV": null}, {"charges": "+1/0", "above_valence_band_eV": null, "below_conduction_band_eV": null}]}, "ground_state": {"method": "r²SCAN", "program": "our DFT code", "energy_above_hull_meV_per_atom": 30, "magnetic_order": "none"}, "notes_on_the_results": {"notes": ["VASP then ran HSE06 on three of the defect's structures and on the perfect cell, with the atoms held. Those are the states that were stable in r²SCAN or might become so, and the hybrid hasn't tested any other charge. The valence-band top is the perfect cell's highest level, moved by r²SCAN's step from its k-point to the true top, and the gap of 2.7 eV is HSE06's by our DFT code.", "The study in r²SCAN has these doubts. A separate search, for the crystal's doping limits, found this defect lower, with a formation energy at the valence-band top of 6.02 eV at a charge of +1. So which charges are stable isn't settled, nor is any level or energy that this undercuts. The hybrid ran only on its structures, so a level beside a charge of +2, +1 and 0 isn't settled here either.", "As the Fermi level rises through the gap, the defect's charge seems to go from +3 to +2, then +1, then 0. (+3/+2) isn't settled, and came out 2.18 eV above the valence-band top and 0.51 eV below the conduction-band bottom. (+2/+1) isn't settled: at a charge of +1, a further electron may well be held like the one before it, but this method can't show by how much. (+1/0) isn't settled: at a charge of +1, a further electron may well be held like the one before it, but this method can't show by how much. It isn't known whether the defect can turn negative.", "Counting from the valence-band top, the study from r²SCAN's energies, in the same gap, has (+3/+2) at 2.10 eV; (+2/+1) at 2.64 eV; (+1/0) shallow, about 0.022 eV from the conduction-band bottom by a hydrogen-like model. Not all of that study's levels are settled.", "At a charge of +3, it has 4 N at 1.95 to 2.21 Å and 2 Ga at 2.36 Å. At a charge of +2, with one unpaired electron and 36% of the atoms' spin on one Ga, it has 3 N at 1.91 to 1.94 Å.", "These further numbers aren't settled. By HSE06's own states, at +3, +2 and +1, (+2/+1) lies 0.07 eV inside the conduction band.", "HSE06 often makes so wide a gap too narrow, by a few tenths of an eV or, in the widest, by over 2 eV, so levels may lie further from one edge or both than is given, and one just inside the true gap may be missed."]}, "run_times": {"this_property": ["Our DFT code, r²SCAN single point (16 atoms, 45 k-points): 10 s on 4 vCPUs (AMD EPYC).", "Our DFT code, HSE06 single point (16 atoms, 45 k-points): 62 s on 16 vCPUs (AMD EPYC).", "Our DFT code, r²SCAN single point with band energies (16 atoms, 100 k-points, bands at 4 k-points): 15 s on 4 vCPUs (AMD EPYC).", "Our DFT code, r²SCAN DFPT Γ-point phonons, permittivity and Born charges with their ground state (16 atoms, 96 k-points, 336-point k-mesh for the density and further k-points of its own for the field's response): 2.1 min on 16 vCPUs (AMD EPYC).", "pydefect, finite-size charge corrections, 12 runs: 2 to 3 s each on 4 vCPUs, summing to 27 s.", "Its runs, timed or not, include those on the perfect crystal, and the semilocal search for the defect's structures."]}}